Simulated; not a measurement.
{"material": "amorphous Hf₄₇Zr₂₈Ta₁₃Al₁₂ oxide", "nominal_atomic_percent": {"Al": 3.99, "Hf": 15.64, "O": 66.72, "Ta": 4.33, "Zr": 9.32}, "how_its_cells_were_made": "The learned potential PET-MAD-S 1.6 cooled 6 melts of about 98 atoms (starting temperature 4000 to 4500 K) at 88 to 99 K/ps, with its pressure corrected to DFT's, to 45% of their starting temperature, and then to 300 K in a few ps. VASP, in r²SCAN+rVV10 without spin, then relaxed each glass's atoms and volume at 0 K. Springs kept the hot anions from pairing. So fast a quench leaves more disorder than a real glass has, and the composition may really crystallise or unmix.", "cell": "Number 5 of 6. One cell's values scatter about the glass's.", "atoms_in_the_cell": {"Al": 4, "Hf": 15, "O": 64, "Ta": 4, "Zr": 9}, "structure": {"method": "A learned potential's quench, last relaxed in r²SCAN+rVV10 by our DFT code.", "cubic_cell_side_angstrom": 10.663, "positions_angstrom": {"Al": [[5.24, 2.32, 0.18], [10.22, 7.74, 2.22], [9.78, 1.81, 5.51], [6.72, 7.45, 8.57]], "Hf": [[9.07, 3.73, 2.85], [1.5, 0.13, 6.24], [2.95, 0.5, 9.22], [4.52, 10.41, 5.24], [7.09, 0.77, 7.24], [10.66, 4.81, 0.21], [1.65, 7.73, 5.12], [10.25, 0.13, 1.97], [6.28, 9.87, 10.53], [4.5, 5.96, 5.72], [9.6, 10.11, 8.8], [9.43, 9.36, 5.09], [3.85, 8.22, 8.12], [1.83, 7.77, 0.18], [7.75, 6.12, 5.8]], "O": [[6.4, 9.57, 1.85], [2.14, 4.56, 0.52], [2.62, 2.06, 7.93], [4.33, 3.53, 9.74], [10.25, 8.26, 8.75], [10.51, 0.41, 4.74], [0.51, 6.44, 1.52], [5.85, 10.04, 6.65], [10.19, 3.18, 4.53], [6.7, 1.14, 0.75], [3.24, 10.09, 7.37], [8.71, 4.99, 1.33], [7.52, 10.65, 9.16], [4.5, 4.03, 4.95], [9.27, 1.52, 8.38], [5.54, 7.08, 7.2], [6.17, 6.57, 1.64], [5.49, 8.68, 9.14], [0.43, 1.96, 6.64], [8.52, 7.55, 1.92], [8.87, 5.26, 4.36], [2.76, 9.22, 9.81], [9.53, 0.22, 0.06], [9.4, 4.93, 6.9], [0.31, 3.85, 2.03], [6.98, 2.45, 8.41], [0.04, 8.35, 3.79], [6.61, 4.56, 6.52], [5.23, 8.91, 4.16], [0.9, 4.26, 8.7], [7.17, 3.0, 3.25], [8.23, 7.11, 7.58], [7.61, 8.11, 10.15], [0.85, 0.11, 8.4], [5.27, 1.97, 6.51], [8.6, 10.16, 3.28], [5.71, 1.04, 4.12], [0.77, 5.92, 4.03], [1.79, 1.75, 10.33], [1.75, 4.22, 5.93], [6.52, 5.91, 9.5], [8.99, 1.79, 2.07], [9.15, 5.74, 9.73], [4.82, 0.69, 9.89], [3.04, 7.22, 6.57], [2.84, 3.99, 2.98], [1.23, 1.02, 2.31], [0.94, 6.4, 9.62], [9.9, 3.04, 10.28], [4.07, 4.67, 7.49], [4.13, 2.08, 1.49], [0.45, 6.57, 6.5], [3.38, 6.75, 9.43], [2.62, 9.45, 4.92], [2.99, 7.02, 1.56], [6.11, 6.26, 4.53], [2.93, 1.25, 5.22], [0.46, 9.05, 6.24], [8.01, 7.94, 4.82], [0.39, 8.97, 1.19], [6.69, 3.45, 10.58], [8.02, 1.83, 5.7], [8.71, 10.1, 6.88], [3.15, 6.47, 4.13]], "Ta": [[7.61, 6.4, 0.53], [10.08, 6.48, 8.23], [0.06, 4.84, 5.47], [2.16, 5.63, 2.63]], "Zr": [[6.24, 3.02, 5.04], [3.29, 2.92, 6.22], [5.94, 4.16, 8.6], [8.18, 2.02, 10.13], [2.79, 4.87, 9.22], [2.25, 2.56, 1.6], [6.61, 7.92, 3.23], [7.12, 0.82, 2.71], [0.48, 2.27, 8.7]]}}, "density": {"method": "The volume that VASP's r²SCAN+rVV10 gave after the learned potential's quench.", "known_error": "It was 4% from the measured density (root mean square) in 45 oxide glasses and dense films.", "g_per_cm3": 7.33}, "thermal_conductivity": {"method": "Calculated by the harmonic theory of Allen and Feldman, in r²SCAN+rVV10 without spin, by our plane-wave PAW DFT code. That relaxed the cell's atoms again at its volume, to 0.003 eV/Å, and found its force constants by perturbation theory, at 500 eV and Γ. They were interpolated to 4×4×4 wavevectors, with the long-ranged forces of the Born charges. A mode's diffusivity sums its couplings to the others by the heat flux, and we gave that sum's delta function a Gaussian's standard deviation of 1.2 meV, which is four spacings of the lower half of the modes. The modes have Bose–Einstein statistics, and the structure is frozen at every temperature. Anharmonicity, the long free paths of sound waves, any electrons' heat and a film's interfaces are left out.", "known_error": "It usually reads low, and it failed its check on films. For about 55 bulk oxide glasses at room temperature, it gave a median 0.8 of the measured value, and 0.65 to 1.1 for eight in ten. About a quarter of those were measured as diffusivities, which we multiplied by our own heat capacities. For 19 oxide and nitride films the median was 0.8 too, but that range was 0.5 to 1.6, and it predicted the changes between one laboratory's films no better than assuming none. In–Zn and In–Ga–Zn oxides read 0.45 to 0.75, and no oxide of Hf or Zr could be checked. Other temperatures are nearly unchecked, and the cold values can be much lower still, as Si₃N₄'s was at 100 K.", "at_300_k_w_per_m_k": 0.835, "along_x_y_and_z_at_300_k_w_per_m_k": [0.818, 0.851, 0.838], "by_temperature_w_per_m_k": {"100 K": 0.389, "150 K": 0.549, "200 K": 0.674, "250 K": 0.767, "300 K": 0.835, "400 K": 0.923, "500 K": 0.973, "600 K": 1.0}}, "dielectric_response": {"method": "Perturbation theory in r²SCAN+rVV10 by our DFT code, on a shifted 2×2×2 mesh, with the ions' part from the harmonic modes at Γ. One soft mode can dominate that part in a cell.", "known_error": "These weren't themselves checked against measurements. In 356 oxide cells both constants were a median 2% above those of a method in VASP, whose static constant erred by about 25% against measured oxides. That one was 1.6 to 1.8 times too high for five of nine films with much La or Zr, and only 0.4 to 0.6 of the four highest measured constants, those of Nb₂O₅, SrTa₂O₆, LaLuO₃ and a bismuth borate.", "electronic_dielectric_constant": 4.21, "static_dielectric_constant": 20.5, "mean_born_charges_e": {"Al": 2.96, "Hf": 5.0, "O": -2.43, "Ta": 5.9, "Zr": 5.01}}, "run_times": ["r²SCAN+rVV10 relaxation, perturbation theory with a field and Allen–Feldman sums in our DFT code (96 atoms): 686 s on 16 vCPUs (AMD EPYC)."]}